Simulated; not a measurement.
{"formula": "CaLaNi2Al4", "space_group": "Amm2", "property": "plasma frequency and Fermi velocity", "method": {"name": "r²SCAN", "program": "The DFT code and BoltzTraP2 26.3.1", "known_error": "In our tests on 28 metals, its plasma frequencies missed the measured ones by 13% in the median and were mostly too high, most of all in the magnets Fe and FeSn, at 1.7 and 2.6 times the measured."}, "notes": ["BoltzTraP2 interpolated the bands from 1567 irreducible k-points. The sums over the Fermi surface are at 300 K, without spin–orbit coupling. The plasma frequency is Drude's, unscreened. All electrons are taken to have one mean free path λ, which isn't calculated. Correlations that make electrons heavier are left out."], "values": {"plasma_frequency_eV": 3.58, "rms_fermi_velocity_1e5_m_per_s": 3.96, "resistivity_times_mean_free_path_1e-16_ohm_m2": 16.7, "lowest_plasma_frequency_eV": 3.24, "highest_plasma_frequency_eV": 4.16, "resistivity_times_mean_free_path_along_best_axis_1e-16_ohm_m2": 13.2, "resistivity_times_mean_free_path_along_worst_axis_1e-16_ohm_m2": 19.9}, "structure": {"cell": {"a": 7.041, "b": 4.063, "c": 10.819}, "sites": [["Ca", "2a", 0, 0, 0], ["La", "2b", 0.5, 0, 0.0985], ["Ni", "2a", 0, 0, 0.2682], ["Ni", "2b", 0.5, 0, 0.8276], ["Al", "4c", 0.1883, 0, 0.7264], ["Al", "4c", 0.3067, 0, 0.3749]], "relaxed_in": "r²SCAN", "starting_structure": "a calculated one from the Open Quantum Materials Database"}, "ground_state": {"method": "r²SCAN", "program": "dft", "energy_above_hull_meV_per_atom": 19, "magnetic_order": "none"}, "notes_on_the_results": {"notes": ["The plasma frequency is 4.16 eV along b, 3.27 along a and 3.24 along c, with a root mean square of 3.58. On their own k-mesh, these sums have 0.60 states per eV and atom at the Fermi level.", "The resistivity times λ is 13.2 × 10⁻¹⁶ Ω m² along b, 18.7 along c and 19.9 along a, with a harmonic mean of 16.7."]}, "run_times": {"this_property": ["r²SCAN single point with band energies (8 atoms, 300 k-points, bands at 102 k-points): 28 s on 4 vCPUs (AMD EPYC).", "r²SCAN single point with band energies, 6 runs (8 atoms, 300 k-points): from 11 s (bands at 228 k-points) to 31 s (bands at 1,567 k-points) on 16 vCPUs (AMD EPYC), summing to 1.9 min.", "BoltzTraP2, band interpolation and Boltzmann transport, 4 runs (8 atoms, 5 bands): from 4 s (102 irreducible k-points) to 13 s (1,567 irreducible k-points) on 4 vCPUs (AMD EPYC), summing to 26 s.", "Together these used 33 vCPU-minutes."]}}